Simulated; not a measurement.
{"formula": "Ca4Ti4O11", "space_group": "Pm", "property": "electric field gradients and quadrupole couplings", "method": {"name": "r²SCAN+U (U = 1.4 eV on Ti)", "program": "dft", "known_error": "In our tests on 74 crystals, none a known magnet or with a U, 83 quadrupole couplings lay typically 10% from the measured ones, but small ones can be far off, and in four salts with nearly degenerate d orbitals Fe's Mössbauer splittings were mostly 1.6 to 3 times too large."}, "notes": ["The gradients are for atoms at rest. Vzz is the tensor's principal value of largest size. A coupling is the size of eQVzz/h, for the isotope's tabulated quadrupole moment Q (Stone, IAEA, INDC(NDS)-0833, 2021). A site's number counts its element's sites in the structure's order.", "The gradients are those of the magnetic state, whose order, uneven filling of the orbitals or slight distortion can give a site a gradient or an asymmetry that the structure's symmetry forbids. Where it makes a site's atoms differ, the largest is given. An NQR line leaves out the hyperfine field of that order, which would split it.", "The remaining notes are on the crystal's structure and ground state.", "r²SCAN+U can choose the wrong magnetic order, or give one to a crystal that really has none."], "caution": "Some of these results are doubtful; see the notes after them.", "structure": {"cell": {"a": 5.385, "b": 7.642, "c": 5.487, "beta": 89.99}, "sites": [["Ca", "1a", 0, 0, 0], ["Ca", "1a", 0.4689, 0, 0.5007], ["Ca", "1b", 0.4921, 0.5, 0.4305], ["Ca", "1b", 0.9818, 0.5, 0.9171], ["Ti", "2c", 0.4949, 0.2442, 0.9673], ["Ti", "2c", 0.9814, 0.2514, 0.4686], ["O", "1a", 0.566, 0, 0.9176], ["O", "1a", 0.9024, 0, 0.4242], ["O", "1b", 0.0658, 0.5, 0.48], ["O", "2c", 0.1887, 0.2098, 0.7407], ["O", "2c", 0.2721, 0.2178, 0.2378], ["O", "2c", 0.6953, 0.2949, 0.6672], ["O", "2c", 0.7653, 0.3033, 0.1663]], "relaxed_in": "r²SCAN+U (U = 1.4 eV on Ti)", "starting_structure": "a calculated one from the Open Quantum Materials Database"}, "values": {"sites": {"Ca1": {"Vzz_1e21_V_per_m2": -2.32, "asymmetry": 0.22, "isotope": "43Ca", "quadrupole_coupling_size_MHz": 2.29, "highest_NQR_line_MHz": 0.487}, "Ca2": {"Vzz_1e21_V_per_m2": -1.71, "asymmetry": 0.19, "isotope": "43Ca", "quadrupole_coupling_size_MHz": 1.69, "highest_NQR_line_MHz": 0.361}, "Ca3": {"Vzz_1e21_V_per_m2": 2.18, "asymmetry": 0.84, "isotope": "43Ca", "quadrupole_coupling_size_MHz": 2.15, "highest_NQR_line_MHz": 0.425}, "Ca4": {"Vzz_1e21_V_per_m2": 3.3, "asymmetry": 0.82, "isotope": "43Ca", "quadrupole_coupling_size_MHz": 3.25, "highest_NQR_line_MHz": 0.647}, "Ti1": {"Vzz_1e21_V_per_m2": 3.61, "asymmetry": 0.37, "Vzz_axis": "at 87° to its shortest bond (to O)", "isotope": "49Ti", "quadrupole_coupling_size_MHz": 21.6, "highest_NQR_line_MHz": 4.56}, "Ti2": {"Vzz_1e21_V_per_m2": -0.81, "asymmetry": 0.55, "Vzz_axis": "at 79° to its shortest bond (to O)", "isotope": "49Ti", "quadrupole_coupling_size_MHz": 4.82, "highest_NQR_line_MHz": 1.0}, "O1": {"Vzz_1e21_V_per_m2": 2.65, "asymmetry": 0.25, "isotope": "17O", "quadrupole_coupling_size_MHz": 1.64, "highest_NQR_line_MHz": 0.486}, "O2": {"Vzz_1e21_V_per_m2": 1.98, "asymmetry": 0.4, "isotope": "17O", "quadrupole_coupling_size_MHz": 1.22, "highest_NQR_line_MHz": 0.356}, "O3": {"Vzz_1e21_V_per_m2": 2.27, "asymmetry": 0.4, "isotope": "17O", "quadrupole_coupling_size_MHz": 1.41, "highest_NQR_line_MHz": 0.41}, "O4": {"Vzz_1e21_V_per_m2": -1.66, "asymmetry": 0.86, "isotope": "17O", "quadrupole_coupling_size_MHz": 1.03, "highest_NQR_line_MHz": 0.279}, "O5": {"Vzz_1e21_V_per_m2": -1.62, "asymmetry": 0.5, "isotope": "17O", "quadrupole_coupling_size_MHz": 1.01, "highest_NQR_line_MHz": 0.289}, "O6": {"Vzz_1e21_V_per_m2": -2.15, "asymmetry": 0.77, "isotope": "17O", "quadrupole_coupling_size_MHz": 1.33, "highest_NQR_line_MHz": 0.367}, "O7": {"Vzz_1e21_V_per_m2": 2.33, "asymmetry": 0.91, "isotope": "17O", "quadrupole_coupling_size_MHz": 1.44, "highest_NQR_line_MHz": 0.387}}}, "ground_state": {"method": "r²SCAN+U", "program": "dft", "energy_above_hull_meV_per_atom": 76, "magnetic_order": "antiferromagnetic"}, "notes_on_the_results": {"notes": ["Where the asymmetry is near 1, Vzz's sign and axis say little.", "The remaining notes are on the crystal's structure and ground state.", "Against the structure on which the magnetic orders were first compared, the lowest one's relaxation shifts atoms by up to 0.05 Å.", "Where a spin is spread over several atoms, as here, the gap in r²SCAN+U was mostly from a tenth to nearly all of HSE06's in our tests."]}, "run_times": {"this_property": ["r²SCAN+U single point with electric field gradients (38 atoms, 200 k-points, spin-polarised): 4.3 min on 16 vCPUs (AMD EPYC)."]}}